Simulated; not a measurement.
{"material": "amorphous Al₆₃Mg₂₇Hf₅Si₅ oxynitride with 29% N", "family": "amorphous high-κ oxides", "design": {"base": "Al", "second": "Hf", "second_percent": 5, "third": "Si", "third_percent": 5, "fourth": "Mg", "fourth_percent": 27, "nitrogen": 29}, "nominal_atomic_percent": {"Al": 28.18, "Hf": 2.24, "Mg": 12.08, "N": 16.03, "O": 39.24, "Si": 2.24}, "method": "One cell of this glass, which learned potentials quenched from the melt and DFT then relaxed. One cell's values scatter about the glass's. Springs kept the hot anions from pairing. So fast a quench leaves more disorder than a real glass has, and the composition may really crystallise or unmix. VASP then calculated the cells in r²SCAN+rVV10 at one k-point, without spin. A cell counts as relaxed if no force is over 0.15 eV/Å. A learned potential proposes how the ions follow a strain or a field, and directions in which it slides are pinned. That can leave one cell's modulus a fifth too high. The moduli are Voigt's averages, an upper bound. Neighbours are counted within 1.32 times the cation's usual distance to its three nearest anions, and their means are over the cations. The mean bond length averages each kind of bond's median. The formation energy is from the elements' crystals and molecules, whose runs had their own cutoff and k-meshes, with no correction. The electrons' responses are plain r²SCAN's. The spectrum is of independent electrons on a finer mesh, with the empty bands raised by HSE06's shift. Tauc's line is fitted where α is 30,000 to 200,000 per cm, and no gap is given where it ends well below the cells' lowest transitions. The index is at 633 nm, from ε∞ in a finite field, with that spectrum's dispersion.", "check_against_measurements": {"summary": "Against measurements on dense films and bulk glasses of oxides and oxynitrides, this method's mean error, and its root-mean-square error in a change, were: density 1% low and 5% (45 cases); Young's modulus 18% low and 21% (29 cases); index 1% high and 3% (34 cases); dielectric constant κ 3% low and 37% (76 cases); Tauc gap 13% low and 23% (31 cases, and 1 with no value). Over amorphous materials of all sorts, they were 1% high and 2% for 50 bond lengths, and 1% high and 13% for 53 coordination numbers. No formation energy or thermal conductivity was compared.", "properties": {"density": {"bar": "met", "least_change_taken_as_resolved": "12%"}, "Young's modulus": {"bar": "missed, with an error in a change of 21% (23% among films), against a bar of 11% and 64% for predicting no change", "least_change_taken_as_resolved": "26%"}, "refractive index": {"bar": "missed, with an error in a change of 4.1% among films, against a bar of 3.5% and 19% for predicting no change", "least_change_taken_as_resolved": "7%"}, "dielectric constant κ": {"bar": "missed, with an error in a change of 37% (45% among films), against a bar of 15% and 90% for predicting no change", "least_change_taken_as_resolved": "57%"}, "Tauc gap": {"bar": "missed, with an error in a change of 23%, against a bar of 9% and 39% for predicting no change", "least_change_taken_as_resolved": "26%"}, "mean bond length": {"bar": "missed, with an error in a change of 2.7% among films, against a bar of 2% and 22% for predicting no change", "least_change_taken_as_resolved": "4%"}, "mean coordination number": {"bar": "missed, with an error in a change of 13% (15% among films), against a bar of 10% and 69% for predicting no change", "least_change_taken_as_resolved": "17%"}}}, "atoms_in_the_cell": {"Al": 28, "Hf": 2, "Mg": 12, "N": 16, "O": 38, "Si": 2}, "density_g_per_cm3": 3.4, "youngs_modulus_gpa": 164.253, "mean_coordination": 4.455, "mean_bond_length_angstrom": 1.918, "formation_energy_ev_per_atom": -2.545, "bulk_modulus_gpa": 123.694, "shear_modulus_gpa": 64.227, "failures": [], "structure_from_the_learned_potential": {"cubic_cell_side_angstrom": 10.393, "positions_angstrom": {"Al": [[0.597, 8.47, 5.414], [9.69, 1.875, 2.026], [8.543, 1.395, 7.313], [3.138, 5.43, 3.446], [5.447, 0.548, 5.125], [10.256, 9.198, 2.446], [7.233, 9.46, 2.225], [8.819, 9.802, 10.193], [8.705, 9.842, 5.113], [0.616, 0.848, 8.795], [10.13, 5.387, 7.397], [4.926, 9.943, 10.223], [4.948, 3.998, 10.077], [3.593, 9.291, 5.575], [1.054, 0.951, 5.817], [9.703, 8.401, 8.102], [5.275, 3.393, 2.706], [6.212, 9.963, 7.477], [7.497, 5.02, 9.745], [5.731, 6.241, 1.782], [0.327, 5.016, 1.791], [3.634, 1.288, 7.666], [8.273, 7.122, 2.022], [2.912, 7.816, 1.387], [2.999, 2.11, 0.073], [4.935, 7.923, 3.72], [7.15, 4.04, 7.364], [0.197, 5.888, 4.325]], "Hf": [[7.117, 1.905, 10.232], [4.674, 0.633, 2.416]], "Mg": [[0.739, 7.535, 10.229], [10.103, 3.633, 9.623], [4.823, 3.681, 5.504], [4.36, 6.916, 9.211], [7.574, 1.789, 4.465], [1.923, 2.801, 3.04], [9.726, 3.026, 5.177], [5.812, 6.659, 6.479], [8.085, 4.385, 2.326], [2.145, 3.615, 6.538], [1.75, 10.365, 1.164], [2.108, 5.331, 9.241]], "N": [[4.543, 0.054, 6.681], [3.961, 6.819, 2.589], [1.409, 6.889, 5.432], [9.416, 5.9, 2.823], [9.628, 0.93, 5.802], [0.032, 9.59, 9.253], [5.437, 8.718, 9.058], [8.758, 8.811, 1.409], [6.175, 0.196, 1.087], [6.388, 3.594, 9.025], [4.552, 9.744, 3.989], [7.37, 0.571, 8.623], [6.553, 7.745, 2.756], [1.254, 8.412, 1.664], [5.514, 2.037, 3.98], [4.215, 7.546, 5.504]], "O": [[7.453, 6.106, 0.8], [9.729, 2.025, 8.49], [8.817, 1.087, 0.665], [3.864, 2.818, 6.913], [5.396, 2.784, 1.027], [7.04, 0.201, 5.897], [3.278, 6.177, 7.63], [0.344, 0.55, 2.514], [1.384, 2.506, 4.991], [2.703, 7.064, 10.174], [6.84, 8.272, 7.01], [3.723, 9.47, 1.064], [1.43, 5.114, 3.214], [9.52, 8.728, 6.425], [1.823, 1.116, 7.461], [3.006, 1.555, 1.792], [0.146, 6.894, 8.223], [8.258, 8.22, 9.189], [3.275, 5.031, 5.25], [7.804, 10.38, 3.606], [4.083, 1.022, 9.434], [6.194, 4.849, 6.158], [6.443, 6.285, 8.581], [0.433, 3.217, 1.711], [1.854, 9.745, 5.468], [4.988, 5.628, 0.275], [0.499, 5.416, 0.12], [9.933, 4.923, 5.67], [9.861, 8.766, 4.099], [8.615, 4.841, 8.245], [8.773, 2.766, 3.322], [1.46, 1.418, 10.184], [3.232, 3.706, 9.86], [0.985, 4.282, 7.971], [3.635, 3.839, 2.976], [8.332, 3.67, 0.398], [6.232, 4.813, 2.803], [7.881, 2.778, 6.362]], "Si": [[2.964, 6.481, 6.05], [6.799, 7.854, 8.615]]}}, "structure_relaxed_by_dft": {"cubic_cell_side_angstrom": 10.383, "positions_angstrom": {"Al": [[0.589, 8.467, 5.406], [9.688, 1.871, 2.025], [8.536, 1.394, 7.311], [3.129, 5.436, 3.447], [5.434, 0.556, 5.128], [10.241, 9.188, 2.445], [7.236, 9.451, 2.224], [8.803, 9.801, 10.178], [8.691, 9.84, 5.119], [0.613, 0.85, 8.792], [10.121, 5.378, 7.394], [4.921, 9.931, 10.213], [4.939, 3.982, 10.065], [3.591, 9.282, 5.564], [1.056, 0.952, 5.814], [9.695, 8.383, 8.098], [5.266, 3.393, 2.699], [6.205, 9.956, 7.479], [7.473, 5.016, 9.742], [5.732, 6.236, 1.775], [0.327, 5.013, 1.792], [3.625, 1.282, 7.664], [8.266, 7.115, 2.017], [2.917, 7.806, 1.385], [2.987, 2.105, 0.082], [4.937, 7.922, 3.704], [7.144, 4.05, 7.353], [0.19, 5.885, 4.318]], "Hf": [[7.116, 1.903, 10.222], [4.676, 0.634, 2.406]], "Mg": [[0.738, 7.539, 10.228], [10.082, 3.641, 9.609], [4.823, 3.675, 5.493], [4.358, 6.898, 9.189], [7.557, 1.79, 4.471], [1.923, 2.822, 3.045], [9.712, 3.018, 5.18], [5.834, 6.661, 6.431], [8.084, 4.375, 2.339], [2.156, 3.618, 6.526], [1.754, 10.355, 1.183], [2.096, 5.334, 9.231]], "N": [[4.534, 0.044, 6.683], [3.967, 6.812, 2.58], [1.413, 6.886, 5.403], [9.407, 5.895, 2.822], [9.623, 0.931, 5.806], [0.028, 9.58, 9.242], [5.433, 8.701, 9.053], [8.755, 8.802, 1.396], [6.184, 0.19, 1.079], [6.376, 3.583, 9.008], [4.551, 9.744, 3.984], [7.382, 0.558, 8.626], [6.552, 7.736, 2.746], [1.259, 8.4, 1.679], [5.501, 2.042, 3.983], [4.211, 7.536, 5.489]], "O": [[7.454, 6.11, 0.787], [9.716, 2.031, 8.492], [8.811, 1.091, 0.669], [3.866, 2.808, 6.899], [5.385, 2.767, 1.026], [7.029, 0.227, 5.909], [3.258, 6.164, 7.624], [0.34, 0.545, 2.514], [1.394, 2.503, 4.988], [2.704, 7.069, 10.158], [6.826, 8.268, 6.994], [3.725, 9.469, 1.078], [1.425, 5.1, 3.217], [9.502, 8.706, 6.421], [1.818, 1.114, 7.461], [2.998, 1.556, 1.808], [0.16, 6.881, 8.218], [8.247, 8.211, 9.173], [3.265, 5.021, 5.248], [7.783, 10.371, 3.612], [4.076, 1.019, 9.434], [6.194, 4.846, 6.132], [6.438, 6.263, 8.552], [0.434, 3.215, 1.716], [1.851, 9.741, 5.456], [5.004, 5.613, 0.263], [0.501, 5.41, 0.12], [9.916, 4.922, 5.667], [9.842, 8.764, 4.095], [8.612, 4.839, 8.247], [8.763, 2.754, 3.322], [1.452, 1.409, 10.187], [3.221, 3.704, 9.859], [0.986, 4.27, 7.959], [3.633, 3.849, 2.97], [8.314, 3.661, 0.401], [6.233, 4.804, 2.787], [7.876, 2.783, 6.361]], "Si": [[2.958, 6.478, 6.04], [6.791, 7.836, 8.598]]}}, "run_times": ["melt and quench on the learned potential PET-MAD-S 1.6 (with VASP's single points, to correct its pressure), 6 runs (96 to 101 atoms): 5,374 to 10,813 s each on 4 vCPUs (AMD EPYC).", "r²SCAN+rVV10 relaxation in VASP, 6 runs (96 to 101 atoms): 194 to 459 s each on 16 vCPUs (AMD EPYC, Intel Xeon).", "r²SCAN response to a field in VASP, 4 runs (98 to 101 atoms): 695 to 4,476 s each on 16 vCPUs (AMD EPYC).", "r²SCAN+rVV10 force constants in VASP, 4 runs (98 to 101 atoms): 420 to 721 s each on 16 vCPUs (AMD EPYC).", "r²SCAN+rVV10 elastic constants in VASP, 5 runs (96 to 101 atoms): 513 to 756 s each on 16 vCPUs (AMD EPYC, Intel Xeon).", "HSE06 levels in VASP, 4 runs (98 to 101 atoms): 77 to 143 s each on 16 vCPUs (AMD EPYC, Intel Xeon).", "r²SCAN optical spectrum in VASP, 4 runs (98 to 101 atoms): 317 to 679 s each on 16 vCPUs (AMD EPYC).", "r²SCAN+rVV10 elastic constants in VASP, with no result: 838 s on 16 vCPUs (AMD EPYC)."]}